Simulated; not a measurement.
{"formula": "NbS3", "space_group": "P2_1/c", "property": "point defect", "of": {"defect": "F on S's site", "site": ["S", "4e", 0.1328, 0.0729, 0.9184]}, "method": {"name": "HSE06 supercell at one k-point, with the atoms held where r²SCAN+rVV10 left them after a search in PBEsol, and corrected for its size", "program": "VASP 6.6.1, with our DFT code for the band gap and the permittivities, and pydefect 0.10.1 for the correction"}, "notes": ["Only the nearest neighbours are listed, so longer bonds may be left out."], "caution": "Some of these results are doubtful; see the notes after them.", "values": {"host_band_gap_eV": 1.1, "stable_charges": [0, -1], "further_charges_may_be_stable": true, "transition_levels": [{"charges": "0/-1", "above_valence_band_eV": 0.76, "below_conduction_band_eV": 0.34}]}, "structure": {"cell": {"a": 6.755, "b": 4.995, "c": 18.222, "beta": 90.07}, "sites": [["Nb", "4e", 0.0973, 0.1346, 0.1723], ["Nb", "4e", 0.3508, 0.6351, 0.3231], ["S", "4e", 0.1144, 0.6348, 0.2184], ["S", "4e", 0.1328, 0.0729, 0.9184], ["S", "4e", 0.1324, 0.6701, 0.9219], ["S", "4e", 0.3661, 0.135, 0.272], ["S", "4e", 0.3763, 0.1646, 0.5928], ["S", "4e", 0.3772, 0.5673, 0.5937]], "relaxed_in": "r²SCAN+rVV10", "starting_structure": "a calculated one from the Open Quantum Materials Database"}, "ground_state": {"method": "r²SCAN+rVV10", "program": "our DFT code", "energy_above_hull_meV_per_atom": 21, "magnetic_order": "none"}, "notes_on_the_results": {"notes": ["Charges from +1 to −1 were calculated, in a supercell of 128 atoms whose images lie 12.1 Å apart. There, at one mean-value k-point, away from Γ, VASP relaxed 13 defect structures with PBEsol, and then, with r²SCAN+rVV10, the best at each charge that the defect held. A relaxation stops, often at its first step in the second functional, once it is predicted to gain under 4 meV more in the first or 8 meV in the second, and that gain is counted. One that runs out of steps may have up to 50 meV left. The size correction (after Kumagai and Oba) uses a static permittivity of 6.5 to 13.2 by axis. Of three sites it is on the one that is lowest at a charge of +1, by 0.13 and 0.99 eV in PBEsol. Its other charges were started only there, and on another site its levels may differ. Of the six sites that S has, only three were calculated.", "VASP then ran HSE06 on two of the defect's structures and on the perfect cell, with the atoms held. Those are the states that were stable in r²SCAN or might become so, and the hybrid hasn't tested any other charge. The valence-band top is the perfect cell's highest level, moved by r²SCAN's step from its k-point to the true top, and the gap of 1.1 eV is HSE06's by our DFT code.", "As the Fermi level rises through the gap, the defect's charge goes from 0 to −1. (0/−1) lies 0.76 eV above the valence-band top and 0.34 eV below the conduction-band bottom. No positive state was found to be stable in the gap.", "Counting from the valence-band top, the study from r²SCAN+rVV10's energies, in the same gap, has (0/−1) at 0.79 eV.", "At a charge of 0, with one unpaired electron and 75% of the atoms' spin on two Nb, it has 2 Nb at 2.21 Å and 1 S at 2.61 Å, where S had 1 S at 2.01 Å, and lies 0.8 Å off the site. At a charge of −1, it has 2 Nb at 2.20 Å and 2 S at 2.67 Å, where S had 1 S at 2.01 Å, and lies 0.7 Å off the site.", "The study in r²SCAN has this doubt. The charge +1 would be stable if its energy weren't taken to move with the valence-band top from r²SCAN to HSE06. In our runs HSE06 gave about two thirds of such defects a positive charge, so any level near that band may be wrong, and +1 may be stable.", "The remaining notes are on the crystal's structure and ground state.", "The crystal lies 21 meV per atom above another structure of this formula, one from the Materials Project in space group P2_1/m.", "In r²SCAN+rVV10, a gap as narrow as this crystal's is often half the real one, or less."], "on_the_method": {"known_error": "Twenty donors' levels were 0.13 eV from measured ones on average, but the eight deeper than 0.1 eV were 0.3 off and the worst 1.2."}}, "run_times": {"this_property": ["Our DFT code, r²SCAN single point (32 atoms, 16 k-points): 17 s on 4 vCPUs (AMD EPYC).", "Our DFT code, r²SCAN single point (32 atoms, 60 k-points): 17 s on 16 vCPUs (AMD EPYC).", "Our DFT code, r²SCAN single point with band energies, 3 runs (32 atoms, 40 k-points): from 16 s (bands at 9 k-points) to 35 s (bands at 97 k-points) on 16 vCPUs (AMD EPYC), summing to 74 s.", "Our DFT code, HSE06 single point with band energies (32 atoms, 24 k-points, bands at 2 k-points): 5.5 min on 32 vCPUs (AMD EPYC).", "Our DFT code, r²SCAN single point with band energies (32 atoms, 36 k-points, bands at 4 k-points): 10 s on 16 vCPUs (AMD EPYC).", "Our DFT code, r²SCAN DFPT Γ-point phonons, permittivity and Born charges with their ground state (32 atoms, 60 k-points, further k-points of its own for the field's response): 9.7 min on 16 vCPUs (AMD EPYC).", "pydefect, finite-size charge corrections, 12 runs: 2 to 4 s each on 4 vCPUs, summing to 35 s.", "Its runs, timed or not, include those on the perfect crystal, and the semilocal search for the defect's structures."]}}